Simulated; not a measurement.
{"formula": "Sc3Zr2Co2", "space_group": "C2/m", "property": "surface energy and work function", "of": {"face": "(1 0 0)", "termination": "half a plane of Sc, with Sc at 1.18 Å and Zr at 1.67 Å beneath it as cut"}, "method": {"name": "r²SCAN on a slab", "program": "dft", "known_error": "In our r²SCAN tests on four faces of Fe and Ni, work functions were 0.25 to 1.0 eV too low, and Fe's mean surface energy matched measurement; other magnets' are untested."}, "notes": ["The slab was started in the crystal's magnetic order, and no other was tried at the face.", "The surface stress is rough: in our test on one face of a metal, it went from 0.8 to 1.9 N/m with the mesh and the thickness.", "The moments are sizes, for each element's outermost atoms, however deep those lie. Each is within a sphere whose radius is about 0.4 of its atom's shortest bond, so a change in that bond at the face changes the value by that alone.", "The cut leaves half of one plane on each side, and a face that ends in a whole plane can have very different values.", "The cut breaks 25.7 Sc–Zr (3.29 to 3.37 Å), 7.3 Sc–Co (2.68 Å) and 7.3 Sc–Sc (3.24 to 3.30 Å) bonds per nm², for the two new faces together.", "The slab is bare and stoichiometric. A learned potential (PET-OMat) chose its cut and starting positions, from which r²SCAN relaxed it. A reconstruction may have been missed, and no other thickness was tried.", "The remaining notes are on the crystal's structure and ground state.", "r²SCAN puts the magnetic metals Cr, Fe and Co too low in energy beside many of their compounds, so one that has been made can seem unstable, most of all where that element is among its competing phases.", "r²SCAN can give a metal moments that are too large, or that the real one lacks, and can choose the wrong order."], "structure": {"cell": {"a": 11.129, "b": 3.246, "c": 8.389, "beta": 115.19}, "sites": [["Sc", "2a", 0, 0, 0], ["Sc", "4i", 0.1167, 0, 0.433], ["Zr", "4i", 0.3347, 0, 0.1846], ["Co", "4i", 0.3195, 0, 0.7648]], "relaxed_in": "r²SCAN", "starting_structure": "a calculated one from the Alexandria database", "slab": {"atoms": 42, "thickness_A": 15.1, "surface_cell": {"a": 3.25, "b": 16.78, "gamma": 90.0}}}, "values": {"surface_energy_J_per_m2": 1.36, "work_function_eV": 3.39, "tensile_surface_stress_averaged_over_directions_N_per_m": 1.1, "outer_atoms_move_out_from_slab_middle_A": {"Sc": -0.27}, "moment_within_spheres_of_topmost_atoms_μB": {"Co": 0.84}, "their_moment_within_spheres_in_the_crystal_μB": {"Co": 0.77}}, "ground_state": {"method": "r²SCAN", "program": "dft", "energy_above_hull_meV_per_atom": 61, "magnetic_order": "antiferromagnetic"}, "notes_on_the_results": {"notes": ["Another cut of this face gives 1.38 J/m², as the mean of its two sides."]}, "run_times": {"this_property": ["The learned potential PET-OMat, first guess at the structure, which DFT may not use (14 atoms): 7 s on 4 vCPUs (Intel Xeon).", "The learned potential PET-OMat, screening and relaxations of candidate slabs, 4 runs: from 35 s (at most 96 atoms, 1 face) to 5.3 min (at most 96 atoms, 14 faces) on 16 vCPUs (AMD EPYC), summing to 7.3 min.", "r²SCAN relaxation in a fixed cell, 4 runs (spin-polarised, cell with vacuum): from 88 s (28 atoms, 36 k-points, 6 steps) to 12 min (42 atoms, 36 k-points, 5 steps) on 16 vCPUs (Intel Xeon), summing to 28 min.", "r²SCAN single point, 7 runs (spin-polarised): from 2.5 min (14 atoms, 850 k-points) to 13 min (42 atoms, 68 k-points, cell with vacuum) on 16 vCPUs (Intel Xeon), summing to 38 min.", "Together these used 20 vCPU-hours.", "These runs were for 4 cuts of its faces together."]}}